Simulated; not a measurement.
{"formula": "MgZnO2", "space_group": "P3m1", "property": "surface energy and band edges", "of": {"face": "(0 1 -1 1)", "terminations": ["Mg, with O at 0.91 Å beneath it as cut", "Zn, with O at 0.86 Å beneath it as cut"]}, "method": {"name": "r²SCAN on a slab", "program": "dft"}, "notes": ["The cut breaks 16.7 Mg–O (1.98 to 2.30 Å) and 11.1 Zn–O (2.04 Å) bonds per nm², for the two new faces together.", "The slab's two sides differ, so its energy and stress are their means, and any pair of numbers is in the order of the terminations.", "The slab is bare and stoichiometric. A learned potential (PET-OMat) chose its cut.", "The remaining notes are on the crystal's structure and ground state.", "The gap of an oxide of Zn, Cd, In or tetravalent Sn in r²SCAN is often half the real one."], "caution": "Some of these results are doubtful; see the notes after them.", "values": {"mean_surface_energy_J_per_m2": null, "ionisation_energy_eV": null, "electron_affinity_eV": null}, "structure": {"cell": {"a": 3.092, "c": 5.162}, "sites": [["Mg", "1a", 0, 0, 0], ["Zn", "1b", "1/3", "2/3", 0.4734], ["O", "1b", "1/3", "2/3", 0.834], ["O", "1c", "2/3", "1/3", 0.2823]], "relaxed_in": "r²SCAN", "starting_structure": "a calculated one from the Alexandria database", "slab": {"atoms": 40, "thickness_A": 23.8, "surface_cell": {"a": 3.09, "b": 6.02, "gamma": 104.9}}}, "ground_state": {"method": "r²SCAN", "program": "dft", "energy_above_hull_meV_per_atom": 89, "magnetic_order": "none"}, "notes_on_the_results": {"notes": ["As cut, the slab has an electric field inside, from a polar cut or from charge that passes between its sides, and it wasn't relaxed. Another termination of this face needn't have one. Such a field tilts a slab's levels, and makes its energy depend on its thickness. So its figures are unreliable, and none is given as a value.", "The remaining notes are on the crystal's structure and ground state.", "Another structure of this formula, one from the Materials Project in space group R-3m, lies 39 meV per atom below the crystal."], "on_the_method": {"known_error": "None applies, since it gives no value."}}, "run_times": {"this_property": ["The learned potential PET-OMat, first guess at the structure, which DFT may not use (4 atoms): 11 s on 4 vCPUs (AMD EPYC).", "The learned potential PET-OMat, screening and relaxations of candidate slabs, 5 runs (at most 128 atoms): from 32 s (1 face) to 4.2 min (12 faces) on 16 vCPUs (AMD EPYC), summing to 8.4 min.", "r²SCAN single point, 10 runs: from 16 s (40 atoms, 21 k-points, cell with vacuum) to 1.9 min (40 atoms, 162 k-points, cell with vacuum) on 16 vCPUs (AMD EPYC), summing to 8.9 min.", "r²SCAN single point, 10 runs: from 4 s (4 atoms, 256 k-points) to 92 s (4 atoms, 4,536 k-points) on 4 vCPUs (AMD EPYC), summing to 5.1 min.", "r²SCAN relaxation in a fixed cell, 2 runs (12 k-points, cell with vacuum): 12 s (28 atoms, 4 steps) and 21 s (44 atoms, 5 steps) on 16 vCPUs (AMD EPYC).", "r²SCAN single point with band energies (44 atoms, 16 k-points, bands at 38 k-points, cell with vacuum): 53 s on 16 vCPUs (AMD EPYC).", "r²SCAN single point with band energies, 2 runs (4 atoms, bands at 1 k-point): 3 s (243 k-points) and 5 s (196 k-points) on 4 vCPUs (AMD EPYC).", "HSE06 single point, 2 runs: 8 s (4 atoms, 243 k-points) and 23 s (28 atoms, 9 k-points, cell with vacuum) on 16 vCPUs (AMD EPYC).", "Together these used 5.5 vCPU-hours.", "These runs were for 5 cuts of its faces together."]}}